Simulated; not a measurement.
{"material": "amorphous Al₀.₉La₀.₁O₁.₅ on InGaAs₂", "family": "amorphous insulators on silicon, germanium and other cubic channels", "design": {"channel": "InGaAs2", "host": "Al", "guest": "La", "share": 0.1, "nitrogen": 0}, "what": "one cell of amorphous Al₀.₉La₀.₁O₁.₅", "formula": "Al43La5O72", "method": "Quenched from the melt with the learned potential PET-MAD, which also gave the vibrations, and relaxed with its cell in r²SCAN (our DFT code). The gap with vibrations is from one snapshot, so its difference from the gap at rest is noisy. A gap is at Γ. It passes over one filled level for every 20 anions, and up to as many empty ones that are spread over fewer than ten atoms. Our DFT code is version 0.2.0, and VASP is version 6.6.1, in our patched build r10. PET-MAD gives forces in two ways, as the gradient of its energy and by a quicker direct prediction, which needn't agree with it. This cell was quenched with the gradient, and the glasses in the method's own check against measurements with the direct forces. The optical permittivity is from r²SCAN in VASP.", "check_against_measurements": {"summary": "This method failed its check, against internal photoemission from one group on 12 channels and photoemission from seven groups on silicon. Between channels, a change in the insulator's conduction edge over the channel's valence edge was 0.68 eV off (root mean square), where 0.5 was allowed and predicting no change gives 0.70. A change of insulator was 0.69 eV off for electrons, against 0.64, and 0.87 for holes, against 0.92. Without silica, both were about twice as far off as predicting no change. Against internal photoemission, the conduction edges of insulators other than silica lay 0.5 eV too low on silicon, on average, and 0.5 eV too high on germanium. Barriers for holes were 0.7 eV too high on average, and Al₂O₃'s and HfO₂'s on silicon 0.9 to 2.3 eV too high. Nine of the alloy channels weren't compared, SiGe among them. The channel's gap, which the barrier for electrons subtracts, is unchecked, as are the density, the permittivity and the bonds.", "properties": {}}, "caveats": ["By our own rule, a cell is partly crystallised if its cations' strongest Bragg peak is over half a perfect crystal's. Glassy ones have 0.15 to 0.4 of it, and some lie between.", "The hybrid's gaps of these glasses can miss those of real films by about 2 eV either way. Silica's is 9.9 eV against a measured 8.9 (Afanas'ev and Stesmans, 2000)."], "quench_ps": 13.8, "partly_crystallised": false, "density_g_cm3": 3.311, "optical_permittivity_zz": 2.749, "gap_ev": {"r2scan": 4.46, "hse06": 5.512, "dielectric_dependent_pbe0": 7.359, "dielectric_dependent_pbe0_with_vibrations": 7.039}, "cations": {"Al": {"anions_around": 4.442, "median_bond_angstrom": 1.802}, "La": {"anions_around": 6.8, "median_bond_angstrom": 2.524}}, "largest_force_left_ev_angstrom": 0.025, "structure_from_learned_potential": {"lattice_angstrom": [[11.439, 0.0, 0.0], [0.0, 11.439, 0.0], [0.0, 0.0, 11.439]], "sites_fractional": [["O", 0.3164, 0.0009, 0.5332], ["O", 0.2778, 0.2222, 0.3811], ["O", 0.3124, 0.7701, 0.4378], ["O", 0.1547, 0.8714, 0.9061], ["O", 0.6721, 0.5424, 0.2608], ["Al", 0.9951, 0.9793, 0.4645], ["Al", 0.4814, 0.1969, 0.647], ["O", 0.6941, 0.8107, 0.9334], ["O", 0.5214, 0.7243, 0.2856], ["La", 0.0819, 0.7999, 0.1976], ["O", 0.5747, 0.2782, 0.5515], ["O", 0.7661, 0.8826, 0.7038], ["Al", 0.8785, 0.6396, 0.4632], ["O", 0.0884, 0.2088, 0.2282], ["Al", 0.6978, 0.3459, 0.969], ["O", 0.7124, 0.4241, 0.8137], ["Al", 0.6546, 0.6447, 0.6015], ["O", 0.121, 0.4128, 0.6057], ["O", 0.1399, 0.4216, 0.3786], ["Al", 0.3316, 0.7269, 0.9934], ["Al", 0.1402, 0.3095, 0.7142], ["La", 0.8611, 0.1958, 0.2346], ["Al", 0.6753, 0.6964, 0.2996], ["Al", 0.8048, 0.0157, 0.6261], ["Al", 0.386, 0.1093, 0.2983], ["O", 0.7255, 0.3231, 0.3813], ["O", 0.759, 0.656, 0.7177], ["O", 0.2573, 0.0029, 0.2922], ["Al", 0.137, 0.7493, 0.8019], ["O", 0.5504, 0.2702, 0.766], ["La", 0.3009, 0.9962, 0.0303], ["O", 0.5913, 0.5017, 0.6252], ["O", 0.9972, 0.2592, 0.7493], ["Al", 0.7377, 0.9497, 0.846], ["O", 0.7245, 0.6671, 0.4617], ["Al", 0.8631, 0.3353, 0.7661], ["La", 0.4024, 0.8827, 0.6907], ["O", 0.7082, 0.0991, 0.3158], ["O", 0.272, 0.8016, 0.1138], ["O", 0.5924, 0.2331, 0.9957], ["Al", 0.8693, 0.7689, 0.698], ["Al", 0.5348, 0.1448, 0.8641], ["Al", 0.4611, 0.5672, 0.6819], ["Al", 0.7369, 0.9731, 0.4008], ["O", 0.518, 0.9116, 0.1117], ["Al", 0.7989, 0.552, 0.8242], ["O", 0.245, 0.6592, 0.8871], ["O", 0.6119, 0.483, 0.0077], ["O", 0.9481, 0.6934, 0.5904], ["O", 0.1137, 0.013, 0.1221], ["Al", 0.7217, 0.549, 0.1017], ["O", 0.1428, 0.6108, 0.4907], ["Al", 0.8488, 0.3554, 0.4848], ["Al", 0.9993, 0.904, 0.922], ["Al", 0.1083, 0.2706, 0.3718], ["O", 0.9521, 0.2782, 0.4049], ["O", 0.458, 0.9667, 0.3431], ["O", 0.9623, 0.0407, 0.6102], ["O", 0.4121, 0.6133, 0.0606], ["O", 0.9535, 0.6441, 0.3315], ["Al", 0.3229, 0.9169, 0.4046], ["Al", 0.2537, 0.5365, 0.7879], ["O", 0.8485, 0.971, 0.9515], ["Al", 0.1801, 0.7607, 0.5231], ["O", 0.114, 0.5999, 0.7402], ["O", 0.7583, 0.3821, 0.1275], ["O", 0.8493, 0.9185, 0.4871], ["O", 0.7898, 0.3193, 0.6257], ["O", 0.6914, 0.0671, 0.5273], ["O", 0.487, 0.0612, 0.7094], ["Al", 0.0834, 0.562, 0.3503], ["O", 0.9202, 0.4819, 0.7572], ["O", 0.1101, 0.1138, 0.4422], ["O", 0.9753, 0.7954, 0.8038], ["Al", 0.0804, 0.1585, 0.0773], ["Al", 0.0138, 0.5398, 0.6384], ["O", 0.3657, 0.4517, 0.4323], ["O", 0.9548, 0.7993, 0.0405], ["Al", 0.234, 0.4821, 0.5164], ["O", 0.5195, 0.7084, 0.6439], ["O", 0.7426, 0.7015, 0.1508], ["O", 0.1731, 0.1614, 0.6715], ["O", 0.1861, 0.2081, 0.9903], ["O", 0.0198, 0.0552, 0.8609], ["Al", 0.8098, 0.7514, 0.0215], ["Al", 0.4639, 0.5007, 0.9728], ["O", 0.0976, 0.8647, 0.4459], ["Al", 0.1138, 0.0597, 0.2802], ["Al", 0.5587, 0.876, 0.973], ["Al", 0.6382, 0.1873, 0.434], ["Al", 0.4781, 0.2684, 0.1], ["O", 0.908, 0.4946, 0.5127], ["O", 0.3853, 0.1529, 0.9004], ["O", 0.4925, 0.1919, 0.3782], ["Al", 0.4028, 0.3036, 0.4412], ["Al", 0.6596, 0.3934, 0.2565], ["O", 0.6837, 0.8593, 0.316], ["O", 0.391, 0.3675, 0.0111], ["Al", 0.8794, 0.1213, 0.9109], ["O", 0.2116, 0.8006, 0.6701], ["O", 0.8112, 0.5979, 0.9703], ["O", 0.5994, 0.0055, 0.8962], ["O", 0.3526, 0.2466, 0.5814], ["O", 0.7919, 0.086, 0.7699], ["Al", 0.2988, 0.2787, 0.9237], ["Al", 0.2437, 0.1357, 0.5312], ["O", 0.4227, 0.8304, 0.9111], ["O", 0.5204, 0.3564, 0.2171], ["O", 0.9334, 0.1663, 0.0527], ["Al", 0.5403, 0.875, 0.2545], ["O", 0.3177, 0.5383, 0.6403], ["O", 0.9697, 0.0086, 0.3085], ["Al", 0.6429, 0.361, 0.675], ["Al", 0.0366, 0.1094, 0.7216], ["La", 0.3685, 0.6013, 0.2667], ["O", 0.2338, 0.3767, 0.8176], ["O", 0.1702, 0.6217, 0.2417], ["O", 0.4263, 0.5305, 0.8269], ["O", 0.818, 0.2681, 0.9007], ["O", 0.3984, 0.1483, 0.1518]]}, "structure_after_r2scan": {"lattice_angstrom": [[11.787, 0.167, 0.02], [0.167, 11.437, -0.077], [0.02, -0.077, 11.189]], "sites_fractional": [["O", 0.3088, 0.0069, 0.5353], ["O", 0.3016, 0.217, 0.3768], ["O", 0.3162, 0.7763, 0.4504], ["O", 0.1301, 0.853, 0.9345], ["O", 0.6704, 0.5376, 0.2658], ["Al", 0.9868, 0.9616, 0.4588], ["Al", 0.4842, 0.1966, 0.6453], ["O", 0.6976, 0.8149, 0.9338], ["O", 0.5192, 0.7207, 0.2915], ["La", 0.0953, 0.8068, 0.1649], ["O", 0.5744, 0.2791, 0.55], ["O", 0.7703, 0.8841, 0.7026], ["Al", 0.8762, 0.6303, 0.4631], ["O", 0.0875, 0.2194, 0.2245], ["Al", 0.6947, 0.3428, 0.9687], ["O", 0.7111, 0.4232, 0.8126], ["Al", 0.6505, 0.6417, 0.6044], ["O", 0.12, 0.4156, 0.608], ["O", 0.1389, 0.4271, 0.3763], ["Al", 0.3439, 0.7281, 0.9893], ["Al", 0.1355, 0.3118, 0.72], ["La", 0.8625, 0.1898, 0.2264], ["Al", 0.6695, 0.692, 0.3066], ["Al", 0.8091, 0.0155, 0.6242], ["Al", 0.3941, 0.1087, 0.3027], ["O", 0.723, 0.3186, 0.3817], ["O", 0.7549, 0.6556, 0.7193], ["O", 0.2592, 0.007, 0.2909], ["Al", 0.1316, 0.7462, 0.8098], ["O", 0.5548, 0.267, 0.7671], ["La", 0.3093, 0.003, 0.0392], ["O", 0.5896, 0.5, 0.625], ["O", 0.9952, 0.2586, 0.7478], ["Al", 0.7389, 0.955, 0.8473], ["O", 0.7245, 0.6631, 0.4649], ["Al", 0.8605, 0.3339, 0.7656], ["La", 0.3985, 0.8844, 0.683], ["O", 0.7165, 0.0942, 0.31], ["O", 0.2877, 0.8076, 0.112], ["O", 0.5925, 0.2327, 0.9975], ["Al", 0.8649, 0.7639, 0.6988], ["Al", 0.5357, 0.1445, 0.8648], ["Al", 0.4574, 0.5649, 0.6785], ["Al", 0.736, 0.9689, 0.3983], ["O", 0.5192, 0.9093, 0.1124], ["Al", 0.7928, 0.5496, 0.8257], ["O", 0.2529, 0.664, 0.8849], ["O", 0.6088, 0.481, 0.0084], ["O", 0.9453, 0.6846, 0.5924], ["O", 0.1221, 0.0215, 0.123], ["Al", 0.7152, 0.5455, 0.1047], ["O", 0.1507, 0.6161, 0.4872], ["Al", 0.8406, 0.3558, 0.4835], ["Al", 0.9838, 0.9009, 0.9208], ["Al", 0.0892, 0.2855, 0.3702], ["O", 0.9415, 0.2863, 0.3946], ["O", 0.4533, 0.9629, 0.3475], ["O", 0.9609, 0.044, 0.5971], ["O", 0.415, 0.612, 0.0615], ["O", 0.9528, 0.6343, 0.3319], ["Al", 0.319, 0.9201, 0.405], ["Al", 0.2535, 0.5367, 0.7889], ["O", 0.8463, 0.9803, 0.9537], ["Al", 0.1833, 0.7631, 0.5278], ["O", 0.1105, 0.5967, 0.7498], ["O", 0.7523, 0.3759, 0.127], ["O", 0.8486, 0.9088, 0.4795], ["O", 0.7863, 0.315, 0.6249], ["O", 0.6979, 0.0666, 0.5261], ["O", 0.4889, 0.0591, 0.7048], ["Al", 0.0885, 0.572, 0.3456], ["O", 0.916, 0.4799, 0.7633], ["O", 0.1204, 0.1466, 0.4403], ["O", 0.9705, 0.7928, 0.8015], ["Al", 0.0865, 0.1644, 0.0736], ["Al", 0.0092, 0.5373, 0.6472], ["O", 0.3628, 0.4497, 0.43], ["O", 0.9364, 0.7998, 0.0442], ["Al", 0.2322, 0.4818, 0.5151], ["O", 0.5155, 0.7053, 0.6436], ["O", 0.7302, 0.6981, 0.1551], ["O", 0.1744, 0.1662, 0.6722], ["O", 0.1921, 0.207, 0.9854], ["O", 0.0157, 0.0449, 0.8462], ["Al", 0.801, 0.7463, 0.0281], ["Al", 0.4646, 0.4957, 0.9732], ["O", 0.1013, 0.864, 0.447], ["Al", 0.1208, 0.0728, 0.2866], ["Al", 0.5615, 0.8775, 0.9697], ["Al", 0.6443, 0.1854, 0.4319], ["Al", 0.4801, 0.2676, 0.1033], ["O", 0.9016, 0.4886, 0.5203], ["O", 0.3903, 0.154, 0.9008], ["O", 0.5056, 0.1847, 0.3763], ["Al", 0.4136, 0.3026, 0.4377], ["Al", 0.6564, 0.3895, 0.2581], ["O", 0.6745, 0.8553, 0.3228], ["O", 0.392, 0.3662, 0.0141], ["Al", 0.8842, 0.123, 0.903], ["O", 0.2051, 0.8036, 0.6798], ["O", 0.8038, 0.5932, 0.9752], ["O", 0.6019, 0.0071, 0.8964], ["O", 0.3583, 0.2522, 0.5838], ["O", 0.7926, 0.0877, 0.7673], ["Al", 0.3019, 0.2794, 0.9238], ["Al", 0.2501, 0.1504, 0.5267], ["O", 0.4287, 0.8324, 0.9065], ["O", 0.5194, 0.3576, 0.2227], ["O", 0.9454, 0.1704, 0.0426], ["Al", 0.5368, 0.8701, 0.2579], ["O", 0.3153, 0.5408, 0.6396], ["O", 0.9821, 0.0184, 0.3122], ["Al", 0.6419, 0.3586, 0.6755], ["Al", 0.0403, 0.1089, 0.7097], ["La", 0.3679, 0.6029, 0.2711], ["O", 0.2319, 0.3789, 0.8209], ["O", 0.1746, 0.6304, 0.2371], ["O", 0.4262, 0.5237, 0.8254], ["O", 0.8156, 0.2672, 0.9008], ["O", 0.4072, 0.146, 0.1521]]}, "run_times": ["r²SCAN and HSE06 on the channel's crystal in our DFT code (8 atoms): 279 s on 16 vCPUs (AMD EPYC).", "melt and quench of the insulator on the channel with PET-MAD, 10 runs (265 atoms): 664 to 1,689 s each on 16 vCPUs (AMD EPYC, Intel Xeon).", "r²SCAN relaxation of the stack in our DFT code, 10 runs (265 atoms): 257 to 719 s each on 16 vCPUs (AMD EPYC, Intel Xeon).", "melt, quench and vibrations of the glass with PET-MAD, on its energy's gradient, 6 runs (120 atoms): 4,517 to 4,738 s each on 4 vCPUs (AMD EPYC).", "r²SCAN relaxation of the glass in our DFT code, 6 runs (120 atoms): 116 to 325 s each on 16 vCPUs (AMD EPYC, Intel Xeon).", "levels of the glass in our DFT code, once with HSE06 and twice with dielectric-dependent PBE0, 6 runs (120 atoms): 191 to 395 s each on 16 vCPUs (AMD EPYC, Intel Xeon)."]}